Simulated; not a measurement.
{"formula": "Pa4PuO10", "space_group": "R-3m", "property": "plasma frequency and Fermi velocity", "method": {"name": "r²SCAN", "program": "The DFT code and BoltzTraP2 26.3.1", "known_error": "In our tests on 28 metals, its plasma frequencies missed the measured ones by 13% in the median and were mostly too high, most of all in the magnets Fe and FeSn, at 1.7 and 2.6 times the measured."}, "notes": ["BoltzTraP2 interpolated the bands from 757 irreducible k-points. The sums over the Fermi surface are at 300 K, without spin–orbit coupling, averaged over magnetic domains. The plasma frequency is Drude's, unscreened. All electrons are taken to have one mean free path λ, which isn't calculated. Correlations that make electrons heavier are left out.", "In reality an actinide's 5f bands are much changed by spin–orbit coupling and by correlation, which are left out, so these figures are only a rough guide wherever those bands reach the Fermi level.", "These are the figures of the magnetic order that is given, and can change much with that order.", "The remaining notes are on the crystal's structure and ground state.", "Few compounds of Pa have been made, so a missing competing phase is likelier than usual.", "A partly filled 5f shell has several states in r²SCAN, and a calculation can end in one that is up to 0.1 eV per atom above the lowest, with another gap and another ranking of the magnetic orders.", "The ground state's moments on protactinium and plutonium are the spins alone, without the orbital moments that spin–orbit coupling brings. The real moments on protactinium and plutonium, and their order, may be quite different, or they may vanish.", "r²SCAN can give a metal moments that are too large, or that the real one lacks, and can choose the wrong order."], "caution": "The crystal's structure or ground state is in some doubt; see the notes after the results.", "structure": {"cell": {"a": 3.875, "c": 47.133}, "sites": [["Pa", "6c", 0, 0, 0.2001], ["Pa", "6c", 0, 0, 0.3993], ["Pu", "3a", 0, 0, 0], ["O", "6c", 0, 0, 0.0529], ["O", "6c", 0, 0, 0.1501], ["O", "6c", 0, 0, 0.2493], ["O", "6c", 0, 0, 0.353], ["O", "6c", 0, 0, 0.4503]], "relaxed_in": "r²SCAN", "starting_structure": "a calculated one from the Alexandria database"}, "values": {"plasma_frequency_eV": 1.34, "rms_fermi_velocity_1e5_m_per_s": 1.53, "resistivity_times_mean_free_path_1e-16_ohm_m2": 46.0, "lowest_plasma_frequency_eV": 0.56, "highest_plasma_frequency_eV": 1.6, "resistivity_times_mean_free_path_along_best_axis_1e-16_ohm_m2": 33.7, "resistivity_times_mean_free_path_along_worst_axis_1e-16_ohm_m2": 168, "spin_polarisation_of_current_percent": 100}, "ground_state": {"method": "r²SCAN", "program": "dft", "energy_above_hull_meV_per_atom": 12, "magnetic_order": "ferromagnetic", "kind_of_order_is_decided_in_this_method": false}, "notes_on_the_results": {"notes": ["The plasma frequency is 1.60 eV in the ab plane and 0.56 along c, with a root mean square of 1.34.", "The resistivity times λ is 33.7 × 10⁻¹⁶ Ω m² in the ab plane and 168 along c, with a harmonic mean of 46.0.", "The mean plasma frequency is 1.34 eV for the majority spin and 0.04 eV for the minority spin, which add in squares. In these sums the two spins have 0.40 and 0.00 states per eV and atom. With one relaxation time, the current's spin polarisation is 100%, in favour of the majority spin.", "The remaining notes are on the crystal's structure and ground state.", "The magnetic order is undecided, since a further order might lie lower by a rougher run, and the search that included it couldn't be completed.", "A distortion to a lower symmetry strains the crystal by up to 0.3% and shifts atoms by up to 0.02 Å, which is averaged out in the structure that is given.", "r²SCAN puts the filled 5f levels of protactinium and plutonium too high and the empty ones too low, which can close a gap, and then makes its magnetic order unreliable. Such salts are usually insulators, so the real crystal may well have a gap.", "Spin–orbit coupling takes the ground state's density of states at the Fermi level from 0.43 to 0.73 per eV per atom. So large a change may come from a sharp peak, and is then unreliable."]}, "run_times": {"this_property": ["r²SCAN single point with band energies, 6 runs (15 atoms, 507 k-points, spin-polarised): from 4.6 min (bands at 307 k-points) to 5.8 min (bands at 379 k-points) on 16 vCPUs (Intel Xeon), summing to 30 min.", "BoltzTraP2, band interpolation and Boltzmann transport, 3 runs (15 atoms, 17 bands): from 6 s (307 irreducible k-points) to 8 s (757 irreducible k-points) on 4 vCPUs (AMD EPYC), summing to 21 s.", "Together these used 8.1 vCPU-hours."]}}